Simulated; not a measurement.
{"formula": "Pb2Sb2O7", "space_group": "Fd-3m", "property": "orbital make-up of the electronic states", "method": {"name": "r²SCAN, with Löwdin's projections of the states", "program": "our DFT code", "known_error": "In our tests on 61 crystals, our DFT code and VASP agreed within 0.05 eV on a centre and 1 point on a share nine times in ten, but another choice of orbitals often changes a share by 10 to 60% of itself, and typically moves a centre by 0.1 eV, or by 0.3 for an early metal's d and 0.7 for a metal's p."}, "notes": ["Our DFT code projects the states on free atoms' orbitals, made orthogonal by Löwdin's method, and our own script averages over energy, so counts and shares are approximate.", "A shell's centre is the mean energy of the middle 80% of its filled states, over all its element's atoms, and its marks are the means around their 10% and 90% points. Its count includes its share of the bonds, so a formally empty shell has one too.", "What a shell has below the lowest energy that is counted, as in the 2s bands of N, O and F, is left out, so its count can be short.", "Energies are from the Fermi level, and states are counted down to −12 eV, or −17 for Pb 6s and Sb 5s. A shell may have gaps between its marks, so its centre is a mean and needn't be a level. Weight in a distant band can pull a mark far out, and the centre too.", "Densities of states are of both spins, and are converged to about 5%, except beside narrow peaks and in dips. Those at the Fermi level are averaged over about 0.1 eV, so beside a steep edge they take in its tail.", "The rest of the states lies in shells that aren't named, such as most elements' outer s, or in no orbital, as between the atoms.", "These states are calculated without spin–orbit coupling, which would split Pb 6p and Sb 5p.", "The remaining notes are on the crystal's structure and ground state.", "Without a U, r²SCAN can turn an insulating oxide or halide with moments into a metal.", "r²SCAN can give a metal moments that are too large, or that the real one lacks, and can choose the wrong order."], "caution": "The crystal's structure or ground state is in some doubt; see the notes after the results.", "structure": {"origin_choice": 2, "cell": {"a": 10.714}, "sites": [["Pb", "16c", 0, 0, 0], ["Sb", "16d", 0.5, 0.5, 0.5], ["O", "8a", 0.125, 0.125, 0.125], ["O", "48f", 0.4346, 0.125, 0.125]], "relaxed_in": "r²SCAN", "starting_structure": "a calculated one from the Materials Project"}, "values": {"filled_shells": {"Pb 6s": {"electrons_per_atom": 1.9, "centre_eV": -6.12, "lower_mark_eV": -8.2, "upper_mark_eV": -0.4}, "Pb 6p": {"electrons_per_atom": 0.9, "centre_eV": -4.32, "lower_mark_eV": -6.5, "upper_mark_eV": -2.2}, "Sb 5s": {"electrons_per_atom": 0.8, "centre_eV": -10.4, "lower_mark_eV": -11.6, "upper_mark_eV": -5.4}, "Sb 5p": {"electrons_per_atom": 1.1, "centre_eV": -7.04, "lower_mark_eV": -9.2, "upper_mark_eV": -5.0}, "O 2p": {"electrons_per_atom": 5.0, "centre_eV": -4.49, "lower_mark_eV": -8.2, "upper_mark_eV": -2.4}}, "states_at_the_fermi_level_per_eV_per_atom": 0.37, "mean_states_per_eV_per_atom_in_ranges_from_the_fermi_level": {"−1.5 to 0 eV": 0.18, "−0.3 to 0 eV": 0.56, "0 to 0.3 eV": 0.12, "0 to 1.5 eV": 0.069}, "shares_at_the_fermi_level_percent": {"O 2p": 65, "Pb 6s": 25, "Sb 5s": 3, "Pb 6p": 2, "the rest": 4}, "states_at_the_fermi_level_per_eV_per_atom_of_its_element": {"Pb 6s": 0.51, "Pb 6p": 0.046, "Sb 5s": 0.06, "Sb 5p": 0.004, "O 2p": 0.38}}, "ground_state": {"method": "r²SCAN", "program": "our DFT code", "energy_above_hull_meV_per_atom": 93, "magnetic_order": "ferromagnetic", "kind_of_order_is_decided_in_this_method": false}, "notes_on_the_results": {"notes": ["Within 1.5 eV of the Fermi level the density of states, per eV and atom and averaged over about 0.1 eV, is highest (0.54) at −0.20 eV. It stays above half of that from −0.33 to +0.08 eV. Within 1.5 eV of the Fermi level it is lowest (0.016) at +1.35 eV.", "The remaining notes are on the crystal's structure and ground state.", "Another structure of this formula, one from the Materials Project in space group Ima2, lies 90 meV per atom below the crystal.", "The magnetic order is undecided, since no order with opposed spins was tried."]}, "run_times": {"this_property": ["Our DFT code, r²SCAN single point with density of states (22 atoms, 6×6×6 k-mesh, 11×11×11 k-mesh for the density of states, spin-polarised): 35 s on 16 vCPUs (AMD EPYC)."]}}